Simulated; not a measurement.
{"property": "core-level binding energies and their shifts (XPS)", "surface": "GaN(0001), with H on three in four of the top Ga atoms", "species": "The face's own top atoms, with nothing added.", "structure_from": "r²SCAN+rVV10 in our DFT code relaxed it.", "series": ["Core levels of GaN(0001), changing how the surface is ended"], "slab": "The slab was cut from the bulk crystal, with 4 bilayers, and H on three in four of the back's N atoms, which fills its bands. The lowest 2 bilayers and those H are held. Here its cell has 48 N, 48 Ga and 18 H in all, on 1.05 nm². The slab is undoped, so the field of the crystal's spontaneous polarisation isn't screened by carriers.", "definition": "A binding energy is the energy that takes one electron out of that atom's core shell, with the other electrons relaxed and the nuclei held, as in the main line of an X-ray photoelectron spectrum (XPS). It counts from the clean face's vacuum level, with the substrate's own lines held where they are on the clean face, as spectra are aligned in practice. A measured spectrum counts from the sample's Fermi level, and so lies several eV lower, so it's the distances between the lines here, the substrate's included, that compare with one. A shift is this line less the other, so that a positive one is a higher binding energy. Its initial-state part is the change in the depth of the shell's Kohn–Sham level without a hole, and its final-state part is the rest, which is negative where the hole is better screened. Satellites, multiplets and vibrations are left out.", "method": "Plane-wave PAW DFT in VASP 6.6.1, in r²SCAN, HSE06 and PBEsol, all on that one structure, with a cutoff of 450 eV, real-space projectors, Gaussian smearing of 0.05 eV, a shifted 2×2 mesh, and the Coulomb kernel cut off across the vacuum. The PAW files are N_GW, Ga_d and H. Each energy is the difference of two self-consistent total energies, with and without the hole (ΔSCF). The hole is spherical and has no spin, and the rest of the core is frozen. The runs have no spin. The electron leaves the slab. Our own classical correction turns the thin slab, with a hole in every cell, into a thick solid with one hole. It treats the hole as a charge in a layered dielectric (after Komsa and Pasquarello, Phys. Rev. Lett. 110, 095505, 2013), whose permittivity is the slab's own answer to a field in r²SCAN. With a hole the bands' fillings are held, with few or no empty bands, so VASP's warnings of too few bands and of their order are expected. The energy is minimised until a step gains under 3 meV, or for at most 16 steps (twice, if those still gain over 30), in PBEsol from the ground state's orbitals, and then in each other functional from the last one's. That aims at the state which grows out of the ground state, though where the hole pulls an empty level down, electrons can drift into it. HSE06 took one point of that mesh, plus r²SCAN's change from there to the whole mesh. Charges are Bader's, from critic2, and count the hole's own. They're only a rough guide to a shift, since a hole makes its atom's basin swell, and the border between two atoms of one element moves easily. A bond here is a distance within about 0.4 Å of the sum of two covalent radii.", "scale": "The calculation gives only differences, so each functional is made to match one measured line of each element, which no shift depends on: Ga 2p3/2 at 1116.4 eV from the Fermi level in gallium (as given by the X-Ray Data Booklet), with HSE06 made to match r²SCAN on GaMe3 gas instead; N 1s at 405.52 eV in NH3 gas (as given by Jana and Herbert, 2023). ", "known_errors": "Our lab check was on OH, water and small molecules on oxides, half of them on TiO₂. r²SCAN missed 14 measured shifts between two lines of one element in one sample by 0.30 eV on average, or 11% of their mean size (HSE06 by 0.31 eV and PBEsol by 0.29 eV), and by 1.1 at most, and had the right sign in 14 of the 14 of 0.2 eV or more. It missed 4 distances between lines of unlike elements by 0.34 eV on average, or 0.16% (HSE06 by 0.26 eV and PBEsol by 0.53 eV), and by 0.5 at most. That met our own marks. It had no case like this one, with such a species on this sort of substrate, so these values' errors may be larger. The scale of Ga is set in a metallic crystal, and carries over to other materials less well. On such scales r²SCAN's binding energies of gases were off from measurements by -0.1 to +0.1 eV for Sn, -1.2 to -0.3 eV for Ti, -1.1 to -0.3 eV for Cr, +0.3 to +0.4 eV for Fe and +0.2 to +0.9 eV for Co (at most 0.3%), and no other element was tested. A distance between such a line and another element's has that error too, and shifts between like compounds should be surer. On the molecules by which we chose the PAW files, r²SCAN's shifts differed on average from those of all-electron PySCF, whose whole core relaxes, by 0.04 eV for Ga (2%; 4 molecules; 0.29 eV in the final-state part alone) and 0.04 eV for N (1%; 8 molecules; 0.02 eV in the final-state part alone). In tests on a few insulators and semiconductors, a line moved by 0.03 eV on average and 0.16 at most with the holes twice as far apart, at the same coverage (21 holes, in PBEsol); by 0.03 eV on average and 0.10 at most with a thicker slab (9 holes, in PBEsol); by 0.01 eV on average and 0.08 at most with a finer k-mesh (15 holes, in PBEsol); by 0.03 eV on average and 0.13 at most with a cutoff of 600 eV and exact projectors (9 holes, in r²SCAN). Between our thin slabs of one compound, the distance of the substrate's own lines from each other varies by up to about 0.4 eV (0.7 in SrTiO₃). A line also depends on its structure: bonds 0.02 Å shorter moved one molecule's Hf 4f by 0.22 eV.", "substrate": {"about": "Its own lines are of a hole on one atom near the clean slab's middle, which is only 4 Å under its outermost atoms, moved by their initial-state shifts to the mean of that element's atoms there.", "doubt": "This polar slab has a field of its own, which tilted the inner levels by about 0.12 eV a bilayer in a PBEsol test of one ending. That lowers the top's lines against the substrate's own by roughly 0.2 eV, which isn't taken out, and can be most of a shift.", "binding_energy_eV": {"Ga 2p3/2": {"r²SCAN": 1122.82, "HSE06": 1122.87, "PBEsol": 1122.6}, "N 1s": {"r²SCAN": 402.84, "HSE06": 402.93, "PBEsol": 402.99}}, "standard_deviation_of_those_atoms'_levels_in_r²SCAN_eV": {"Ga": 0.09, "N": 0.03}, "electronic_permittivity_in_the_slab's_middle_in_r²SCAN": 5.5}, "lines": [{"line": "Ga 2p3/2", "atom": "Ga1", "which_is": "Ga bonded to H and 3 N", "atoms_like_it_with_itself": 9, "bond_lengths_ang": {"H": [1.55], "N": [1.96, 1.98, 1.99]}, "height_over_the_clean_face's_outermost_heavy_atom_ang": 0.0, "binding_energy_eV": {"r²SCAN": 1122.49, "HSE06": 1122.51, "PBEsol": 1122.28}, "shifts": [{"from": "the substrate's own line", "eV": {"r²SCAN": -0.33, "HSE06": -0.36, "PBEsol": -0.32}, "initial-state_part_in_r²SCAN_eV": -0.45, "final-state_part_in_r²SCAN_eV": 0.12}], "in_r²SCAN": {"bader_charge_without_and_with_the_hole_e": [1.44, 1.76], "correction_for_the_hole's_images_already_included_eV": 2.85}}, {"line": "N 1s", "atom": "N2", "which_is": "N bonded to 4 Ga", "atoms_like_it_with_itself": 3, "bond_lengths_ang": {"Ga": [1.91, 1.96, 1.96, 1.96]}, "height_over_the_clean_face's_outermost_heavy_atom_ang": -0.8, "binding_energy_eV": {"r²SCAN": 402.44, "HSE06": 402.52, "PBEsol": 402.6}, "shifts": [{"from": "the substrate's own line", "eV": {"r²SCAN": -0.4, "HSE06": -0.41, "PBEsol": -0.38}, "initial-state_part_in_r²SCAN_eV": -0.51, "final-state_part_in_r²SCAN_eV": 0.11}], "in_r²SCAN": {"bader_charge_without_and_with_the_hole_e": [-1.61, -1.35], "correction_for_the_hole's_images_already_included_eV": 2.8}}, {"line": "N 1s", "atom": "N3", "which_is": "N bonded to 4 Ga", "atoms_like_it_with_itself": 9, "bond_lengths_ang": {"Ga": [1.88, 1.96, 1.98, 1.99]}, "height_over_the_clean_face's_outermost_heavy_atom_ang": -0.8, "binding_energy_eV": {"r²SCAN": 402.82, "HSE06": 402.91, "PBEsol": 402.97}, "shifts": [{"from": "the substrate's own line", "eV": {"r²SCAN": -0.03, "HSE06": -0.02, "PBEsol": -0.02}, "initial-state_part_in_r²SCAN_eV": -0.07, "final-state_part_in_r²SCAN_eV": 0.04}], "in_r²SCAN": {"bader_charge_without_and_with_the_hole_e": [-1.59, -1.34], "correction_for_the_hole's_images_already_included_eV": 2.78}}, {"line": "Ga 2p3/2", "atom": "Ga4", "which_is": "Ga bonded to 3 N", "atoms_like_it_with_itself": 3, "bond_lengths_ang": {"N": [1.88, 1.88, 1.88]}, "height_over_the_clean_face's_outermost_heavy_atom_ang": -0.5, "binding_energy_eV": {"r²SCAN": 1123.48, "HSE06": 1123.57, "PBEsol": 1123.24}, "shifts": [{"from": "the substrate's own line", "eV": {"r²SCAN": 0.66, "HSE06": 0.7, "PBEsol": 0.64}, "initial-state_part_in_r²SCAN_eV": 0.61, "final-state_part_in_r²SCAN_eV": 0.05}], "in_r²SCAN": {"bader_charge_without_and_with_the_hole_e": [1.54, 1.81], "correction_for_the_hole's_images_already_included_eV": 2.78}}], "agreement_of_the_functionals": {"shifts_whose_sign_they_agree_on": 3, "shifts_whose_sign_they_disagree_on": 0, "other_shifts_within_0.1_eV_of_zero_in_one_or_more": 1, "their_mean_span": "0.03 eV, or 10% of the shifts' mean size"}, "structure": {"about": "In Å, with z along the outward normal. The atoms with lines are numbered, and the slab's nearest atoms follow.", "cell_ang": [[11.006, 0.0, 0.0], [-5.503, 9.531, 0.0], [0.0, 0.0, 22.0]], "atoms": ["Ga1 0.00 0.00 0.00", "N2 1.81 0.00 -0.76", "N3 -0.95 1.57 -0.76", "Ga4 -0.02 -3.18 -0.48", "H -0.03 0.00 1.55", "N -0.95 -4.79 -0.76", "N -0.95 -1.57 -0.76", "N 1.83 -3.18 -0.76", "Ga -0.03 3.18 -0.48", "Ga 1.81 0.00 -2.67", "Ga -0.96 1.57 -2.72", "Ga 2.71 -1.57 0.00", "Ga 2.71 1.57 0.00", "Ga -2.79 1.61 0.00", "N -0.02 -3.18 -3.33", "Ga -0.96 -4.79 -2.72", "Ga -0.95 -1.56 -2.72", "Ga 1.84 -3.18 -2.72", "H -2.77 1.58 1.55", "H 2.73 -1.59 1.55", "H 2.73 1.59 1.55", "N -3.67 0.00 -0.76", "N -0.03 3.18 -3.33", "N -2.78 1.60 -3.36", "N -0.02 0.00 -3.36", "N 2.72 -1.58 -3.36", "N 2.72 1.58 -3.36", "N 4.55 1.61 -0.76"]}, "run_times": ["the ground state of a slab in VASP, in PBEsol and then r²SCAN, with its answer to a field (114 atoms): 940 s on 16 vCPUs (AMD EPYC).", "the ground state of a slab in VASP, in PBEsol and then r²SCAN and then HSE06 (114 atoms): 2,422 s on 16 vCPUs (AMD EPYC).", "a core hole of a slab in VASP, in PBEsol and then r²SCAN, 6 runs (114 atoms): 458 to 898 s each on 16 vCPUs (AMD EPYC).", "a core hole of a slab in VASP, in PBEsol and then r²SCAN and then HSE06, 6 runs (114 atoms): 1,005 to 3,478 s each on 16 vCPUs (AMD EPYC, Intel Xeon)."]}